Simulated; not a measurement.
{"material": "amorphous SiO₂/largely crystalline HfO₂ with an oxide layer of Ca", "family": "dipole layers between amorphous silica and largely crystalline hafnia", "design": {"dopant": "Ca", "codopant": null, "share": 50}, "added_cations_1e14_per_cm2": {"Ca": 7.26}, "method": "Learned potentials made this structure. NEP89 quenched the two films, and PET-MAD relaxed them, and then, with every mass set to 25 u, melted the middle of the stack at 5000 K, held it at 3200 K for 4.5 ps, cooled it to 1400 K in 9 ps and then to 100 K, and relaxed it. r²SCAN at 500 eV (PAW, Γ point, dipole correction) then relaxed it for up to 12 steps, towards 0.12 eV/Å. Atoms tagged 0 stayed where the potentials put them, and those tagged 2 moved as one body. The undoped stacks' and crystalline oxides' values were calculated beforehand in the DFT code, with the same PAW files. A threshold shift is the vacuum step of a blank, which is the same stack with a layer of HfO₂, less this stack's.", "check_against_measurements": "This method missed its check: for six elements, differences between mean shifts were 0.32 V off, where 0.25 was allowed and predicting no change gives 0.44. That supports a large change's direction, and not its size. The other quantities are unchecked. No measured shift was compared for Ca.", "limits": "There is no silicon channel, gate metal or fixed charge, and the layer was put at the interface by hand. The potentials have no explicit long-range electrostatics. PET-MAD's energies favour large dipoles more than r²SCAN's do, so it probably exaggerates differences between layers. The slab's free faces can set its gap. The melt's height is fixed by an assumed volume for each oxide, which the added thickness mostly repeats.", "note": "This is one small glass. Its step scatters from glass to glass by 0.6 to 1.2 V, depending on the layer, so only the mean of many is a prediction. A state's shares are as the DFT code divides it among the atoms, and another division would give other shares.", "zero_of_the_shifts": "The blank only adds HfO₂ to HfO₂, which should shift nothing, yet its vacuum step lies 0.26 ± 0.05 V from that of the stack with no layer, for an unknown cause. So the zero of these shifts is unsure by about that much, and those from the blank were mostly more negative than the measured ones.", "threshold_shift_of_all_cells_V": {"mean": -0.842, "standard_error": 0.079, "cells": 128, "mean_from_the_stack_with_no_layer": -0.578}, "r2SCAN": {"vacuum_step_hafnia_less_silica_eV": -1.095, "slab_gap_eV": 4.526, "highest_filled_state_shares": {"O": 0.94, "Si": 0.0, "Hf": 0.04, "Ca": 0.02}, "lowest_empty_state_shares": {"O": 0.4, "Si": 0.0, "Hf": 0.6, "Ca": 0.0}, "threshold_shift_V": -0.007, "largest_force_left_eV_per_angstrom": 0.216, "dopants": {"Ca": {"effective_coordination_number": 4.64, "oxygen_bond_angstrom": 2.325, "share_of_its_oxygens_on_Si": 0.72, "share_of_its_oxygens_on_Hf": 0.48}}, "Si_O_Si_bridges": 40, "oxygens_on_one_Si": 16, "O_O_bonds": 0}, "structure_from_the_learned_potentials": {"cell_angstrom": [10.5, 10.5, 28.0], "elements": "O Si O Si O O Si Si O Si O Si O O O O Si O O O O Si Si O O O Si O O O O O Si O O O O Si O O O O Si O O Si Si Si O O O Si O O Si O O O O O O Si Si O O O O O Si Si Si Si O O O O O Hf O Hf O Hf O O O O Hf O O O Hf O O O Hf Hf O O O O O Hf O O O Hf O O O O O Hf Hf Hf Hf Hf Hf O O Hf O O O O Hf Hf O Hf O O Hf O Hf O O O O Hf Hf Hf O O O O Ca Ca O O Ca Ca Ca O O O O O Ca O Ca Ca", "tags": "1100011110000011101010000110011010101000100101000000110010011111111111001212111211112212122112111112212212221221121221222122121222221111221212111111111111111111", "positions_angstrom": [[0.963, 7.228, 13.095], [7.14, 6.785, 15.91], [5.775, 4.204, 5.371], [0.482, 7.724, 6.015], [7.397, 4.171, 7.381], [2.912, 3.669, 9.795], [5.555, 8.934, 10.948], [2.102, 8.119, 12.39], [6.978, 2.536, 9.423], [7.151, 4.893, 5.934], [1.87, 5.605, 8.25], [2.647, 4.184, 8.26], [4.549, 8.046, 6.273], [10.038, 4.964, 7.246], [5.837, 9.604, 12.356], [7.383, 5.251, 10.097], [6.596, 6.559, 9.547], [0.224, 9.252, 5.47], [7.842, 7.568, 9.279], [6.677, 8.81, 7.385], [6.734, 5.04, 13.242], [1.114, 0.074, 5.923], [10.056, 5.0, 5.615], [2.691, 8.866, 8.176], [0.391, 0.531, 7.291], [2.8, 4.474, 12.377], [3.276, 3.3, 11.379], [0.072, 7.45, 7.59], [1.223, 1.496, 5.142], [10.073, 5.757, 9.715], [0.014, 1.248, 11.962], [8.544, 4.627, 5.11], [2.658, 9.164, 9.758], [0.797, 4.043, 5.134], [2.508, 1.849, 11.652], [3.434, 2.932, 5.426], [6.66, 9.738, 9.912], [5.918, 7.465, 6.904], [4.088, 4.281, 7.525], [10.306, 6.548, 5.132], [1.798, 9.85, 12.564], [8.363, 1.619, 7.476], [0.286, 5.98, 8.271], [9.391, 3.545, 10.977], [2.669, 10.062, 5.976], [8.922, 5.085, 10.658], [9.507, 0.617, 8.099], [7.537, 9.067, 8.731], [5.611, 6.534, 8.196], [2.092, 7.518, 5.963], [8.942, 9.605, 8.203], [4.738, 3.371, 6.329], [7.877, 1.586, 11.948], [9.59, 1.179, 9.648], [7.131, 2.637, 7.866], [1.788, 3.089, 7.388], [2.126, 4.194, 15.283], [5.706, 2.26, 7.099], [6.842, 6.506, 5.967], [9.24, 4.742, 14.442], [4.175, 9.533, 10.284], [9.207, 1.889, 11.075], [8.209, 5.578, 13.544], [5.715, 7.318, 10.734], [4.826, 2.953, 11.701], [4.77, 3.585, 14.93], [2.13, 7.97, 10.734], [1.695, 10.454, 10.047], [1.475, 0.623, 11.524], [3.266, 3.002, 15.272], [1.808, 2.898, 5.75], [3.081, 8.616, 6.61], [0.275, 0.359, 17.255], [2.003, 9.041, 22.885], [3.617, 5.446, 17.333], [5.503, 9.039, 22.881], [5.548, 9.906, 15.37], [0.247, 6.92, 18.776], [3.524, 7.846, 13.088], [3.754, 2.642, 22.448], [0.215, 8.3, 17.258], [3.682, 1.608, 18.757], [9.068, 0.284, 19.203], [2.749, 1.638, 14.645], [3.756, 4.111, 21.057], [7.255, 4.11, 21.066], [5.326, 4.248, 17.172], [2.012, 6.598, 22.83], [2.036, 7.975, 18.96], [0.253, 4.114, 21.069], [7.253, 2.637, 22.452], [7.922, 7.038, 14.454], [5.468, 0.316, 19.188], [9.003, 6.597, 22.837], [3.811, 6.923, 18.699], [0.23, 1.666, 18.784], [3.694, 0.281, 17.271], [1.793, 9.443, 15.454], [1.908, 5.49, 19.23], [2.007, 3.79, 22.877], [7.257, 1.385, 20.866], [5.432, 9.6, 17.335], [3.762, 6.639, 20.871], [0.246, 1.388, 20.871], [3.546, 2.923, 16.952], [5.506, 5.228, 21.354], [0.251, 9.36, 21.072], [7.256, 6.638, 20.875], [9.236, 9.734, 15.332], [3.752, 9.359, 21.065], [9.001, 3.788, 22.885], [9.072, 4.236, 17.535], [1.869, 4.307, 17.509], [3.755, 7.89, 22.458], [2.048, 9.437, 17.467], [0.253, 7.893, 22.465], [9.003, 5.229, 21.361], [1.974, 0.251, 19.214], [5.504, 1.345, 22.817], [7.253, 7.89, 22.462], [3.752, 1.384, 20.866], [8.948, 2.797, 18.978], [7.255, 9.357, 21.067], [5.505, 6.595, 22.831], [9.054, 9.639, 17.424], [0.252, 2.641, 22.455], [5.374, 2.811, 18.7], [5.504, 10.473, 21.348], [0.255, 6.64, 20.88], [9.001, 9.04, 22.889], [2.002, 10.476, 21.354], [5.501, 3.787, 22.878], [7.282, 6.936, 18.814], [7.989, 5.957, 17.013], [0.177, 3.029, 17.12], [9.012, 5.472, 19.231], [2.002, 1.349, 22.822], [9.002, 10.477, 21.355], [7.167, 1.734, 18.73], [2.006, 5.23, 21.355], [1.981, 2.81, 18.944], [8.999, 1.346, 22.828], [0.261, 5.59, 17.218], [3.787, 8.274, 17.164], [4.491, 5.73, 13.666], [0.835, 4.914, 13.364], [8.988, 5.875, 12.109], [5.674, 5.473, 18.926], [0.575, 0.765, 15.036], [7.283, 9.49, 14.17], [3.666, 9.952, 14.26], [7.283, 0.3, 17.34], [5.761, 5.991, 15.792], [7.139, 8.202, 16.746], [5.609, 8.059, 18.887], [8.904, 8.098, 18.889], [6.369, 2.923, 13.32], [7.246, 3.358, 17.097], [0.135, 7.93, 15.066], [5.893, 1.305, 10.656]]}, "structure_after_r2SCAN": {"cell_angstrom": [10.5, 10.5, 28.0], "elements": "O Si O Si O O Si Si O Si O Si O O O O Si O O O O Si Si O O O Si O O O O O Si O O O O Si O O O O Si O O Si Si Si O O O Si O O Si O O O O O O Si Si O O O O O Si Si Si Si O O O O O Hf O Hf O Hf O O O O Hf O O O Hf O O O Hf Hf O O O O O Hf O O O Hf O O O O O Hf Hf Hf Hf Hf Hf O O Hf O O O O Hf Hf O Hf O O Hf O Hf O O O O Hf Hf Hf O O O O Ca Ca O O Ca Ca Ca O O O O O Ca O Ca Ca", "tags": "1100011110000011101010000110011010101000100101000000110010011111111111001212111211112212122112111112212212221221121221222122121222221111221212111111111111111111", "positions_angstrom": [[0.883, 7.618, 12.992], [6.932, 7.641, 15.27], [5.775, 4.204, 5.371], [0.482, 7.724, 6.015], [7.397, 4.171, 7.381], [2.951, 3.678, 9.757], [5.487, 9.05, 10.887], [2.063, 8.405, 12.267], [7.018, 2.546, 9.428], [7.151, 4.893, 5.934], [1.87, 5.605, 8.25], [2.647, 4.184, 8.26], [4.549, 8.046, 6.273], [10.038, 4.964, 7.246], [5.702, 9.828, 12.248], [7.324, 5.303, 10.131], [6.551, 6.605, 9.568], [0.224, 9.252, 5.47], [7.819, 7.585, 9.312], [6.677, 8.81, 7.385], [6.813, 5.146, 13.124], [1.114, 0.074, 5.923], [10.056, 5.0, 5.615], [2.691, 8.866, 8.176], [0.391, 0.531, 7.291], [2.745, 4.696, 12.185], [3.305, 3.443, 11.355], [0.072, 7.45, 7.59], [1.223, 1.496, 5.142], [10.047, 5.772, 9.693], [0.078, 1.48, 11.854], [8.544, 4.627, 5.11], [2.622, 9.317, 9.688], [0.797, 4.043, 5.134], [2.61, 1.949, 11.592], [3.434, 2.932, 5.426], [6.648, 9.784, 9.88], [5.918, 7.465, 6.904], [4.088, 4.281, 7.525], [10.306, 6.548, 5.132], [1.799, 10.09, 12.359], [8.363, 1.619, 7.476], [0.286, 5.98, 8.271], [9.305, 3.569, 10.881], [2.669, 10.062, 5.976], [8.879, 5.111, 10.621], [9.507, 0.617, 8.099], [7.537, 9.067, 8.731], [5.611, 6.534, 8.196], [2.092, 7.518, 5.963], [8.942, 9.605, 8.203], [4.738, 3.371, 6.329], [7.93, 1.525, 11.959], [9.591, 1.172, 9.635], [7.131, 2.637, 7.866], [1.788, 3.089, 7.388], [2.049, 5.046, 14.901], [5.706, 2.26, 7.099], [6.842, 6.506, 5.967], [9.159, 5.319, 14.592], [4.143, 9.654, 10.183], [9.172, 1.94, 11.012], [8.167, 5.894, 13.44], [5.652, 7.407, 10.737], [4.844, 3.135, 11.735], [4.623, 4.331, 14.599], [2.013, 8.156, 10.632], [1.716, 10.671, 9.861], [1.499, 0.831, 11.332], [3.104, 3.8, 14.908], [1.808, 2.898, 5.75], [3.081, 8.616, 6.61], [0.271, 1.418, 16.683], [1.969, 10.045, 22.354], [3.564, 6.434, 16.871], [5.469, 10.043, 22.35], [5.596, 11.441, 14.73], [0.229, 7.883, 18.279], [3.515, 8.145, 12.866], [3.72, 3.645, 21.916], [0.244, 9.374, 16.935], [3.627, 2.57, 18.262], [9.06, 1.314, 18.701], [2.586, 2.424, 14.333], [3.722, 5.115, 20.525], [7.221, 5.114, 20.534], [5.205, 5.166, 16.678], [1.978, 7.602, 22.298], [2.135, 8.922, 18.41], [0.219, 5.118, 20.537], [7.219, 3.641, 21.92], [7.836, 7.501, 13.88], [5.459, 1.282, 18.621], [8.969, 7.601, 22.305], [3.907, 7.966, 18.118], [0.183, 2.707, 18.256], [3.693, 1.271, 16.734], [1.766, 10.165, 15.016], [1.758, 6.466, 18.731], [1.973, 4.793, 22.346], [7.223, 2.388, 20.334], [5.467, 10.698, 16.691], [3.728, 7.643, 20.34], [0.212, 2.392, 20.339], [3.412, 3.869, 16.577], [5.472, 6.232, 20.822], [0.217, 10.363, 20.54], [7.222, 7.641, 20.343], [9.263, 10.447, 14.904], [3.718, 10.363, 20.533], [8.967, 4.792, 22.354], [8.999, 5.244, 16.813], [1.805, 5.296, 17.062], [3.721, 8.894, 21.926], [2.087, 10.401, 16.975], [0.219, 8.896, 21.933], [8.969, 6.233, 20.83], [1.942, 1.233, 18.687], [5.47, 2.349, 22.286], [7.219, 8.893, 21.93], [3.718, 2.388, 20.334], [8.872, 3.812, 18.346], [7.221, 10.36, 20.536], [5.471, 7.599, 22.299], [9.124, 10.683, 16.935], [0.218, 3.645, 21.924], [5.332, 3.78, 18.228], [5.47, 11.477, 20.817], [0.221, 7.644, 20.348], [8.967, 10.044, 22.358], [1.968, 11.48, 20.823], [5.467, 4.791, 22.346], [7.264, 7.853, 18.326], [7.852, 7.039, 16.479], [0.165, 4.093, 16.677], [9.002, 6.483, 18.657], [1.968, 2.353, 22.29], [8.968, 11.48, 20.824], [7.142, 2.738, 18.192], [1.972, 6.234, 20.824], [1.929, 3.804, 18.523], [8.965, 2.35, 22.297], [0.236, 6.699, 16.609], [3.861, 9.3, 16.532], [4.617, 6.118, 13.112], [0.787, 5.395, 13.086], [9.105, 5.88, 12.058], [5.602, 6.478, 18.457], [0.54, 1.386, 14.408], [7.365, 10.355, 13.712], [3.695, 10.48, 13.898], [7.324, 1.277, 16.79], [5.647, 6.698, 15.223], [6.724, 9.183, 15.646], [5.697, 9.087, 18.206], [8.751, 9.129, 18.25], [6.151, 3.061, 13.653], [7.134, 4.318, 16.533], [0.103, 8.524, 14.875], [5.873, 1.428, 10.732]]}, "run_times": ["melt and quench of 2 cells with the learned potential PET-MAD, 64 runs (160 atoms): 2,224 to 5,007 s each on 4 vCPUs (AMD EPYC, Intel Xeon).", "r²SCAN relaxation, 128 runs (160 atoms): 94 to 841 s each on 16 vCPUs (AMD EPYC, Intel Xeon).", "HSE06 single point, 4 runs (160 atoms): 440 to 697 s each on 16 vCPUs (AMD EPYC, Intel Xeon)."]}